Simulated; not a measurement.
{"formula": "RaGdCuO2(BO3)", "space_group": "P4bm", "property": "relaxed structure and formation energy", "method": {"name": "r²SCAN+U (U = 3 eV on Cu)", "program": "dft", "known_error": "On oxides, oxysalts and halides of mono- and divalent Cu in our tests, each left out of the fit of its elements' energies, it missed measured formation enthalpies by 0.02 eV per atom on average."}, "notes": ["DFT took every step of the relaxation. No distortion of lower symmetry was looked for, except any that an order of spins or orbitals brings, so the crystal may be unstable against one.", "The values with spin–orbit coupling rest on a further run, with no atom moved and the spins started along c. All the others leave it out.", "The hull is built from a list of measured and predicted phases of these elements, in the same method. Most of those were relaxed by a learned potential and then loosely by DFT, which in a few left the potential's cell as it was.", "The energies of the metals with a U, and of O₂, F₂ and Cl₂, each have a shift that is fitted to measured formation enthalpies.", "A label such as O1 counts that element's sites, in the structure's order.", "Our list of phases has no other structure of this formula, so none was compared.", "Nearly all the compounds of Ra from which the hull is built are copies of like elements' compounds, so a missing competing phase is likelier than usual.", "Radium has no stable isotope, so this crystal is radioactive.", "In our tests on ten oxides and oxychlorides of divalent Cu, the gap in r²SCAN with a U missed measured ones by 0.4 eV on average, and was from 1.0 too narrow to 0.4 too wide.", "r²SCAN+U can choose the wrong magnetic order, or give one to a crystal that really has none."], "caution": "Some of these results are doubtful; see the notes after them.", "values": {"formation_energy_eV_per_atom": -2.749, "energy_above_hull_meV_per_atom": 0, "band_gap_eV": 1.24, "gap_is_direct": false, "least_direct_gap_eV": 1.84, "density_g_per_cm3": 7.73, "volume_Å3_per_atom": 12.83, "magnetic_order": "antiferromagnetic", "kind_of_order_is_decided_in_this_method": false, "net_moment_μB_per_formula_unit": 0.0, "formation_energy_with_spin_orbit_eV_per_atom": -2.748, "band_gap_with_spin_orbit_eV": 1.24, "dimensions_of_bonding": 3, "is_polar": true, "nearest_neighbours_Å": {"B–O": 1.38, "Cu–O": 1.93, "Gd–O": 2.43, "Ra–O": 2.81}, "neighbours": {"Ra": "12 O (4 at 2.81, 4 at 2.99 and 4 at 3.32 Å) [distorted RaO₁₂ cuboctahedron]", "Gd": "8 O (4 at 2.43 and 4 at 2.45 Å)", "Cu": "5 O (2 at 1.93, 2 at 1.98 and 1 at 2.71 Å) [CuO₄ square; 2 more O at 3.08 Å]", "B": "3 O at 1.38 Å", "O1": "1 B at 1.38 Å, 1 Cu at 2.71 Å and 4 Ra at 2.81 Å", "O2": "1 B at 1.38 Å, 2 Gd at 2.43 Å and 2 Ra at 3.32 Å", "O3": "2 Cu at 1.93 and 1.98 Å (174° apart), 2 Gd at 2.45 Å and 2 Ra at 2.99 Å"}, "shortest_distances_of_other_pairs_Å": {"Gd–Cu": 3.18, "Ra–B": 3.36, "Ra–Cu": 3.51, "Ra–Gd": 3.75, "Ra–Ra": 3.9, "Gd–Gd": 3.9, "Cu–Cu": 3.9}, "lowest_mixture_of_other_formulas": [{"formula": "Ra2Cu(BO3)2", "space_group": "Pnma", "share_of_atoms": 0.611, "formation_energy_eV_per_atom": -2.61, "structure_is_by_analogy": true}, {"formula": "Gd2O3", "space_group": "Ia-3", "share_of_atoms": 0.278, "formation_energy_eV_per_atom": -3.81, "structure_is_from": "the Materials Project"}, {"formula": "CuO", "space_group": "C2/c", "share_of_atoms": 0.111, "formation_energy_eV_per_atom": -0.813, "structure_is_from": "the Materials Project"}], "energy_above_that_mixture_meV_per_atom": -5}, "structure": {"cell": {"a": 5.514, "c": 7.594}, "sites": [["Ra", "2a", 0, 0, 0], ["Gd", "2a", 0, 0, 0.4944], ["Cu", "2b", 0.5, 0, 0.2861], ["B", "2b", 0.5, 0, 0.7473], ["O", "2b", 0.5, 0, 0.9296], ["O", "4c", 0.1554, 0.6554, 0.6596], ["O", "4c", 0.2531, 0.7531, 0.2993]], "relaxed_in": "r²SCAN+U (U = 3 eV on Cu)", "before_relaxation": {"source": "a guess, made by putting other elements into another crystal's structure, with its cell estimated from like compounds, by learned potentials and a fit to DFT's volumes", "space_group": "P4bm", "cell": {"a": 5.525, "c": 7.575}, "sites": [["Ra", "2a", 0, 0, 0], ["Gd", "2a", 0, 0, 0.4914], ["Cu", "2b", 0.5, 0, 0.2748], ["B", "2b", 0.5, 0, 0.7511], ["O", "2b", 0.5, 0, 0.9365], ["O", "4c", 0.1575, 0.6575, 0.6623], ["O", "4c", 0.252, 0.752, 0.2907]]}}, "notes_on_the_results": {"notes": ["One compound that might be among its lowest competing phases, Ra₂GdCu₃O₇ (structure by analogy, space group Pmmm, with 13 atoms in its primitive cell), went uncalculated, so the energy above the hull may be too low.", "Through its 12 O, Ra shares faces with 4 Ra, 2 Gd and 4 Cu, edges with 4 B, and corners with 4 Ra and 8 Gd. Through its 8 O, Gd shares faces with 2 Ra, edges with 4 Gd and 4 Cu, and corners with 8 Ra and 4 B. Through its 5 O, Cu shares faces with 4 Ra, edges with 4 Gd, and corners with 4 Cu (Cu–O–Cu 174°) and 1 B. Through its 3 O, B shares edges with 4 Ra, and corners with 4 Gd and 1 Cu.", "The formation energy is relative to bcc Ra, ferromagnetic hcp Gd, Cu's fitted energy, α-rhombohedral B and O₂'s fitted energy.", "The relaxed crystal is itself among the listed phases, one built by analogy with a form of BaGdCuBO₅.", "The magnetic order is undecided, since the lowest states are too close to rank with confidence.", "Occupations of the d shells' natural orbitals, out of 1 for each spin, with U = 3 eV on Cu: Cu, majority 1.00 × 3, 0.98, 0.97 and minority 1.00 × 3, 0.98, 0.43.", "The electrons with a U may settle in several states, and this is the lowest that a search found in this cell.", "The band gap is indirect, from X to M. The least direct gap lies at A."]}, "run_times": {"relaxation_and_ground_state": ["r²SCAN+U single point, 10 runs (18 atoms, spin-polarised): from 80 s (36 k-points) to 3.2 min (144 k-points, light settings) on 4 vCPUs (Intel Xeon), summing to 20 min.", "r²SCAN+U single point, 11 runs (spin-polarised): from 46 s (36 atoms, 72 k-points, light settings) to 4.4 min (36 atoms, 90 k-points, light settings) on 16 vCPUs (Intel Xeon), summing to 22 min.", "r²SCAN+U search for the lowest filling of the orbitals, 2 runs (18 atoms, 18 k-points, spin-polarised, light settings): 73 s to 5.7 min each on 4 vCPUs (Intel Xeon).", "r²SCAN+U relaxation, 2 runs (18 atoms, spin-polarised): 4.7 min (392 k-points, 8 steps) and 5.3 min (245 k-points, 9 steps) on 16 vCPUs.", "r²SCAN+U single point with band energies, 3 runs (18 atoms, spin-polarised): from 45 s (36 k-points, bands at 13 k-points) to 4.1 min (245 k-points, bands at 107 k-points) on 16 vCPUs (Intel Xeon), summing to 7.7 min.", "r²SCAN+U+SOC single point with band energies (18 atoms, 36 k-points, bands at 13 k-points): 3.5 min on 16 vCPUs (Intel Xeon).", "Together these used 13 vCPU-hours."]}}